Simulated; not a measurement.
{"formula": "MgO", "space_group": "Fm-3m", "property": "sound speeds, the Debye temperature, and rough estimates of the thermal conductivity", "method": {"name": "Christoffel's equation for sound, starting from the crystal as relaxed in vdW-DF3-opt2", "program": "VASP 6.6.1", "run_in": "vdW-DF3-opt2", "by_quantity": ["Debye temperature, longitudinal speed of sound, transverse speed of sound: vdW-DF3-opt2, from the elastic constants"], "in_general": "The elastic constants, from strained cells in the ground state's own method, give the speeds and the Debye temperature. Cahill's model gives the conductivity of a glass, and Slack's formula a rough one for the crystal, with no scattering calculated and the anharmonicity guessed from Poisson's ratio. In our test on 51 measured crystals, with r²SCAN's elastic constants, Slack's was typically off by a factor of 2.6, either way. The ground state's own program gives the stresses. Our own scripts fit the elastic constants to them, and apply the published formulas."}, "structure": {"cell": {"a": 4.222}, "sites": [["Mg", "4a", 0, 0, 0], ["O", "4b", 0.5, 0.5, 0.5]], "relaxed_in": "vdW-DF3-opt2", "starting_structure": "a measured one from the Crystallography Open Database"}, "values": {"longitudinal_sound_speed_of_a_polycrystal_in_km/s": 9.57, "shear_sound_speed_of_a_polycrystal_in_km/s": 5.97, "Debye_mean_of_the_sound_speeds_in_km/s": 6.56, "highest_sound_speed_in_any_direction_in_km/s": 9.96, "lowest_sound_speed_in_any_direction_in_km/s": 5.34, "acoustic_impedance_of_a_polycrystal_in_MRayl": 34.0, "Debye_temperature_from_the_elastic_constants_in_K": 925, "least_lattice_thermal_conductivity_at_300_K_by_Cahill's_model_in_W/(m_K)": 1.71, "lattice_thermal_conductivity_at_300_K_by_Slack's_formula_in_W/(m_K)": 158.0}, "notes_on_the_results": {"notes": ["Sound, from the elastic constants by VASP's vdW-DF3-opt2: in a polycrystal 9.57 km/s lengthwise and 5.97 in shear, from a bulk modulus of 157 GPa, a shear modulus of 127 GPa and a density of 3.56 g/cm³. Its acoustic impedance is 34.0 MRayl.", "The three waves' speeds in km/s are 9.07, 6.43 and 6.43 along a. Over all directions they range from 5.34 to 9.96.", "Debye temperature: 925 K, from a mean speed of 6.56 km/s, which is over the single crystal's directions and weights the slowest waves most.", "Cahill's model gives 1.71 W/(m K) at 300 K for the conductivity that its lattice would have as a glass, which is roughly the least that it could have.", "Slack's formula gives 160 W/(m K) at 300 K, for 2 atoms in the primitive cell and a Grüneisen parameter of 1.22, which is only guessed from Poisson's ratio, 0.18. No scattering of phonons was calculated."]}, "run_times": {"this_calculation": ["The learned potential PET-OMat, finite-difference Hessian to precondition DFT's relaxation, 2 runs (2 atoms): 1 s each on 4 vCPUs (AMD EPYC).", "VASP, vdW-DF3-opt2 relaxation in a fixed cell for the elastic constants, 2 runs (2 atoms, 10×10×10 k-mesh, 1 step): 14 to 21 s each on 16 vCPUs.", "Together these used 9.5 vCPU-minutes."]}}